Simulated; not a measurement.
{"formula": "BaWF6", "space_group": "C2/m", "property": "a calculation that gave no result", "of": {"calculation": "magnetocrystalline anisotropy", "settings": {"functional": "r2SCAN", "self-consistent": false}}, "method": {"name": "magnetocrystalline anisotropy, for the crystal as relaxed in r²SCAN+U (U = 3 eV on W)", "program": "dft"}, "notes": ["The remaining notes are on the crystal's structure and ground state.", "The gap in r²SCAN+U may be too narrow, but a U on Mo or W can also open a gap in a crystal that is really a metal.", "The magnetic orders were compared without spin–orbit coupling, which is strong on W, and can change which is lowest.", "r²SCAN+U can choose the wrong magnetic order, or give one to a crystal that really has none."], "caution": "The crystal's structure or ground state is in some doubt; see the notes after the results.", "structure": {"cell": {"a": 7.445, "b": 7.945, "c": 4.639, "beta": 114.5}, "sites": [["Ba", "2a", 0, 0, 0], ["W", "2b", 0, 0.5, 0], ["F", "4i", 0.2211, 0, 0.6411], ["F", "8j", 0.0964, 0.3255, 0.8072]], "relaxed_in": "r²SCAN+U (U = 3 eV on W)", "starting_structure": "a calculated one from the Alexandria database"}, "ground_state": {"method": "r²SCAN+U", "program": "dft", "energy_above_hull_meV_per_atom": 68, "magnetic_order": "ferromagnetic", "kind_of_order_is_decided_in_this_method": false}, "notes_on_the_results": {"notes": ["The anisotropy is not settled, since second variation couldn't be solved, and self-consistent runs alone aren't made for an order of so low a symmetry. The finest k-mesh has 150 points, with a smearing of 0.05 eV.", "The remaining notes are on the crystal's structure and ground state.", "The crystal lies 68 meV per atom above another structure of this formula, one built by analogy with a form of BaCrF₆, in space group C2/m too but with its atoms arranged differently.", "The magnetic order is undecided, since the lowest states are too close to rank with confidence.", "The gap depends on the order: in r²SCAN+U and on the same k-points, another state, with opposed spins and no net moment, has a gap that is 0.09 eV wider."]}, "run_times": {"this_calculation": ["r²SCAN single point with force-theorem magnetic anisotropy, stopped by an error (8 atoms, 75 k-points, spin-polarised): 14 s on 16 vCPUs (AMD EPYC).", "r²SCAN single point, 2 runs (8 atoms, spin-polarised): 17 s (75 k-points) and 32 s (150 k-points) on 4 vCPUs (AMD EPYC).", "pymatgen, Ewald sums of magnetic dipoles: 2 s on 4 vCPUs (AMD EPYC).", "Together these used 7.1 vCPU-minutes."]}}